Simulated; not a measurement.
{"formula": "C18H12", "space_group": "P2_1/c", "property": "orbital make-up of the electronic states", "method": {"name": "r²SCAN+rVV10, with Löwdin's projections of the states", "program": "our DFT code", "known_error": "In our tests on 61 crystals, our DFT code and VASP agreed within 0.05 eV on a centre and 1 point on a share nine times in ten, but another choice of orbitals often changes a share by 10 to 60% of itself, and typically moves a centre by 0.1 eV, or by 0.3 for an early metal's d and 0.7 for a metal's p."}, "notes": ["Our DFT code projects the states on free atoms' orbitals, made orthogonal by Löwdin's method, and our own script averages over energy, so counts and shares are approximate.", "A shell's centre is the mean energy of the middle 80% of its filled states, over all its element's atoms, and its marks are the means around their 10% and 90% points. Its count includes its share of the bonds, so a formally empty shell has one too.", "Energies are from the valence-band top, and states are counted down to −12 eV, or −17 for C 2p. A shell may have gaps between its marks, so its centre is a mean and needn't be a level. Weight in a distant band can pull a mark far out, and the centre too.", "The shares of the highest filled and the lowest empty state are means over any states that are degenerate with them. Those within 0.3 eV can differ, since a flatter band nearby can outweigh that state.", "The rest of the states lies in shells that aren't named, such as most elements' outer s, or in no orbital, as between the atoms."], "caution": "The crystal's structure or ground state is in some doubt; see the notes after the results.", "values": {"filled_shells": {"C 2p": {"electrons_per_atom": 3.1, "centre_eV": -5.38, "lower_mark_eV": -11.7, "upper_mark_eV": -1.2}, "H 1s": {"electrons_per_atom": 0.7, "centre_eV": -6.26, "lower_mark_eV": -10.1, "upper_mark_eV": -3.4}}, "shares_within_0.3_eV_of_the_valence_band_top_percent": {"C 2p": 99, "the rest": 1}, "shares_within_0.3_eV_of_the_conduction_band_bottom_percent": {"C 2p": 98, "the rest": 2}, "shares_of_the_highest_filled_state_percent": {"C 2p": 99, "the rest": 1}, "shares_of_the_lowest_empty_state_percent": {"C 2p": 98, "the rest": 2}}, "structure": {"cell": {"a": 11.647, "b": 6.378, "c": 7.698, "beta": 91.25}, "sites": [["C", "4e", 0.0526, 0.0486, 0.5012], ["C", "4e", 0.0769, 0.2566, 0.4338], ["C", "4e", 0.1641, 0.5323, 0.07], ["C", "4e", 0.19, 0.1983, 0.9561], ["C", "4e", 0.1987, 0.7154, 0.1533], ["C", "4e", 0.247, 0.1262, 0.5404], ["C", "4e", 0.3141, 0.7399, 0.2045], ["C", "4e", 0.361, 0.1017, 0.5908], ["C", "4e", 0.3944, 0.584, 0.1737], ["H", "4e", 0.0148, 0.1399, 0.8737], ["H", "4e", 0.1401, 0.6586, 0.682], ["H", "4e", 0.2323, 0.055, 0.9185], ["H", "4e", 0.3398, 0.6174, 0.7713], ["H", "4e", 0.423, 0.2242, 0.565], ["H", "4e", 0.4833, 0.6066, 0.2139]], "relaxed_in": "r²SCAN+rVV10", "starting_structure": "a measured one from the Crystallography Open Database"}, "ground_state": {"method": "r²SCAN+rVV10", "program": "our DFT code", "energy_above_hull_meV_per_atom": 199, "magnetic_order": "none"}, "notes_on_the_results": {"notes": ["The remaining notes are on the crystal's structure and ground state.", "Its volume ends 7% smaller and its cell's c ends 7% shorter than in the measured structure from which it began. The calculation leaves out thermal and zero-point expansion.", "Another structure of this formula, one from the Materials Project in space group C2/c, whose strongest bonds, judged by their lengths, form chains, lies 51 meV per atom below the crystal.", "In our tests on crystals of molecules, so narrow a gap in r²SCAN+rVV10 was typically 25 to 40% narrower than HSE06's, which may itself be too narrow."]}, "run_times": {"this_property": ["Our DFT code, r²SCAN+rVV10 single point with density of states (60 atoms, 48 k-points, 360-point k-mesh for the density of states): 1.7 min on 16 vCPUs (Intel Xeon)."]}}